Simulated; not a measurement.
{"step": "Si–O + NH₃ → Si–NH₂ + H–O", "site": "one of the stack's own Si–O bonds", "place": "0.8 Å into the amorphous SiO₂ from interface 1, strained Si₀.₇₅Ge₀.₂₅(001) under SiO₂", "stack": "SiO₂ on strained Si₀.₇₅Ge₀.₂₅(001)", "series": ["the reactions of one bond (at Si131–O190, one of the stack's own Si–O bonds) in a stack of SiO₂ on strained Si₀.₇₅Ge₀.₂₅(001), by the reagent", "the step X–Y + NH₃ → X–NH₂ + H–Y (X and Y are the bond's own atoms), at the bonds of one interface in a stack of SiO₂ on strained Si₀.₇₅Ge₀.₂₅(001), at interface 1, strained Si₀.₇₅Ge₀.₂₅(001) under SiO₂"], "model": "The clean cell has 208 atoms and is 10.9 × 10.9 Å in the plane. It repeats 18 Å of Si₀.₇₅Ge₀.₂₅ and 12 Å of amorphous SiO₂, with no vacuum. In the plane the Si₀.₇₅Ge₀.₂₅ has r²SCAN's lattice constant of Si (a = 5.444 Å). The alloy is ordered, but its atoms that bond to the film's anions are all Si, and so are those that bear H. Its band edges are those of a 16-atom cell of another order, which in r²SCAN lay within 0.06 eV (about 10% of the gap) of the mean of six random 64-atom ones. The film is one small, fully bonded network of about 2.2 g/cm³, which stands in for the glass. The channel's atoms with one, two and three bonds to O number 2, 5 and 2 at interface 1, and 2, 5 and 0 at interface 2. The cell has the bonds of a model of SiO₂ on Si(001). That is one of 48 networks that were annealed by switching bonds under a model of springs, with six H atoms on chosen sorts of site. The learned potential PET-MAD relaxed the lowest, and r²SCAN chose among eight for a low energy, a clean gap, a small field in the channel and a usual density. The cell was aged until 47 anneals and pushes with PET-MAD proposed nothing that r²SCAN put 0.01 eV lower. r²SCAN then relaxed its atoms and its period. A real interface has many local structures, and this is only one. The disorder of so small a cell leaves a built-in field of about 0.5 V/nm in the film, in HSE06, which shifts its levels with depth. The alloy's order has two planes of pure Si and two of half Ge in turn, which a trend with depth will follow. The three planes beside interface 2 have no Ge.", "method": "Plane-wave PAW DFT in our DFT code, with waves that fade out about a cutoff of 510 eV and end at 561, the one k-point (¼, ¼, ¼) and 0.01 eV of Gaussian smearing. A model of springs sketched routes for this step, with its possible partners and the sides from which they meet. A learned potential followed those, and proposed 3 routes. The meta-GGA r²SCAN took a single point at each one's top, and relaxed the ends of each, with all atoms free in a fixed lattice. It ran a climbing-image nudged elastic band of five inner images on 2 of them, and the one with about the lowest top is given, with a preference for the named bonds and for low ends. The screened hybrid HSE06 then relaxed that route's ends and band again. The values in the double range-separated hybrid HISS are single points on HSE06's structures. The values in r²SCAN+rVV10 and the GGA RPBE are single points on r²SCAN's structures. The periodic images of each stage's fitted dipole are removed by this study's own model of layered dielectrics. Every functional's start, top and end were solved with a search for lower electronic states. This is one step at one site of one model, and another mechanism can be lower. The energies have no vibrations, tunnelling or temperature.", "known_errors": "Against 10 measured activation energies of H₂'s reaction with dangling bonds and of the H's loss, with zero-point terms, HSE06 was 0.35 eV off on average (16% of their size). That missed our marks, but beat predicting no change between like cases. The others' mean misses were: HISS 0.36 eV (17%), r²SCAN 0.39 eV (18%). At the Si and Ge of a channel, its barriers counted from H₂ in the gas were on average 0.33 eV too low (21%), and its energies to free an H atom 0.48 eV too high (18%). Some of the measured barriers count from H₂ dissolved in the oxide, which could move that first error by 0.1 eV (6%) either way. Those are all in Si, SiGe, SiC or SiO₂, and no other material's, passivant's or step's energy was checked. In 162 cases drawn at random, a wider search from another seed found a top over 0.1 eV lower in r²SCAN for 11, by up to 1.05 eV (65% of its barrier). In 124 cases, VASP's r²SCAN barrier on the same structures differed by 0.01 eV on average (0.9%).", "notes": ["In HSE06 the step between the relaxed ends differs from its name, as Si134–N209 also breaks.", "In HSE06 and r²SCAN an atom over 5 Å away moves by over 0.4 Å between the ends, so the energies may include a change in the stack itself.", "The two paths differ in whether Si134–N209 changes, so some of the functionals' spread may come from that."], "conventions": "The reaction energy is the end's less the start's. Each is this route's own local minimum, with the reactants or the products side by side, and their lowest form can lie well under it. Atoms keep their numbers in the clean stack, but for added ones and the site's own H, which follow those, and z runs across the layers. Each near atom is given in one periodic image, so a bond may cross the cell's edge. An IAO charge is an atom's charge in our DFT code's intrinsic atomic orbitals.", "bonds_in_HSE06": {"broken": ["Si131–O190", "Si134–N209", "N209–H212"], "formed": ["Si131–N209", "O190–H212"]}, "barrier_eV": {"HSE06": 2.47, "HISS": 2.6, "r²SCAN": 2.32, "r²SCAN+rVV10": 2.31, "RPBE": 2.23}, "reverse_barrier_eV": {"HSE06": 0.41, "HISS": 0.45, "r²SCAN": 0.39, "r²SCAN+rVV10": 0.39, "RPBE": 0.32}, "reaction_energy_eV": {"HSE06": 2.06, "HISS": 2.14, "r²SCAN": 1.93, "r²SCAN+rVV10": 1.93, "RPBE": 1.91}, "eV over the neutral site alone and NH₃ in the gas": {"start": {"HSE06": 0.38, "HISS": 0.36, "r²SCAN": 0.34, "r²SCAN+rVV10": 0.09, "RPBE": 1.06}, "top": {"HSE06": 2.85, "HISS": 2.96, "r²SCAN": 2.66, "r²SCAN+rVV10": 2.41, "RPBE": 3.29}, "end": {"HSE06": 2.44, "HISS": 2.5, "r²SCAN": 2.27, "r²SCAN+rVV10": 2.02, "RPBE": 2.97}}, "agreement_of_the_functionals": {"spread_of_the_barrier": "0.37 eV, or 15% of HSE06's barrier", "all_give_the_reaction_energy_one_sign": true}, "paths": {"HSE06": {"distance_along_it_angstrom": [0.0, 2.48, 4.19, 6.51, 8.38, 10.79, 14.27], "uncorrected_energy_eV": [0.0, 0.03, 0.21, 0.44, 0.62, 2.47, 2.06], "lengths_angstrom": {"Si131–O190": [1.63, 1.63, 1.62, 1.62, 1.65, 2.26, 3.13], "Si131–N209": [3.32, 3.35, 3.27, 2.54, 2.12, 1.81, 1.7], "Si134–N209": [2.02, 1.99, 2.69, 3.16, 3.02, 2.91, 3.3], "O190–H212": [2.7, 2.77, 3.06, 2.81, 2.41, 1.14, 1.01], "N209–H212": [1.01, 1.01, 1.01, 1.01, 1.01, 1.27, 1.49]}}, "r²SCAN": {"distance_along_it_angstrom": [0.0, 2.04, 4.32, 6.61, 8.31, 10.11, 12.22], "uncorrected_energy_eV": [0.0, 0.07, 0.29, 0.82, 2.33, 2.12, 1.94], "lengths_angstrom": {"Si131–O190": [1.62, 1.62, 1.64, 1.67, 2.33, 2.69, 3.12], "Si131–N209": [3.37, 3.22, 2.18, 2.02, 1.81, 1.73, 1.71], "O190–H212": [2.49, 2.63, 2.55, 2.25, 1.19, 1.01, 1.01], "N209–H212": [1.01, 1.01, 1.01, 1.01, 1.23, 1.56, 1.48]}}}, "hydrogen's_vibrations_in_r²SCAN": {"moving_atoms_with_all_others_held": ["H212"], "harmonic_modes_per_cm": {"start": [701, 1236, 3489], "top": [183, 1269, 1725], "end": [1013, 1192, 2607]}, "note": "The top's unstable mode needs atoms that are held here, so it isn't among these, and the top's zero-point term keeps a mode too many.", "zero_point_energy_to_add_eV": {"barrier": {"H": -0.139, "D": -0.099}, "reverse_barrier": {"H": -0.101, "D": -0.072}, "reaction_energy": {"H": -0.038, "D": -0.027}}}, "rates": {"about": "Estimates as (kT/h) exp(−barrier/kT), with any zero-point term above, and with no entropy or tunnelling. They are for atoms that already lie as at that end, so the supply of a reactant isn't in them. A barrier under 0.15 eV has none, nor has a path with no top between its ends, or an end that is held or that lies over a dip. The isotope ratio is from the harmonic partition functions of the modes above. An error of 0.1 eV is a factor of 18 at 125 °C, and of 6 at 400 °C.", "forward at 125 °C": {"log10_per_second": {"HSE06": -16.6, "HISS": -18.2, "r²SCAN": -14.7, "r²SCAN+rVV10": -14.6, "RPBE": -13.5}, "spread_in_decades": 4.7, "rate_over_that_with_D_for_every_moving_H": 2.8}, "forward at 400 °C": {"log10_per_second": {"HSE06": -4.3, "HISS": -5.3, "r²SCAN": -3.2, "r²SCAN+rVV10": -3.1, "RPBE": -2.5}, "spread_in_decades": 2.8, "rate_over_that_with_D_for_every_moving_H": 1.7}, "reverse at 125 °C": {"log10_per_second": {"HSE06": 9.0, "HISS": 8.5, "r²SCAN": 9.3, "r²SCAN+rVV10": 9.3, "RPBE": 10.1}, "spread_in_decades": 1.6, "rate_over_that_with_D_for_every_moving_H": 1.9}, "reverse at 400 °C": {"log10_per_second": {"HSE06": 10.8, "HISS": 10.5, "r²SCAN": 11.0, "r²SCAN+rVV10": 11.0, "RPBE": 11.5}, "spread_in_decades": 1.0, "rate_over_that_with_D_for_every_moving_H": 1.4}}, "electrons_in_HSE06": {"gap of Si₀.₇₅Ge₀.₂₅, eV": 0.91, "start": {"iao_charges": {"N209": -0.73, "H210": 0.32, "H211": 0.34, "H212": 0.32, "Si131": 1.81, "O190": -0.91}}, "top": {"iao_charges": {"N209": -0.87, "H210": 0.33, "H211": 0.31, "H212": 0.36, "Si131": 1.76, "O190": -0.9}}, "end": {"iao_charges": {"N209": -0.94, "H210": 0.31, "H211": 0.34, "H212": 0.36, "Si131": 1.77, "O190": -0.87}}}, "ends_in_HSE06": {"start": [{"atom": "N209", "bonds_angstrom": {"H212": 1.011, "H210": 1.014, "H211": 1.014, "Si134": 2.021}, "bond_angles_degrees": [106.7, 108.9, 109.0, 109.3, 110.1, 112.7]}, {"atom": "H210", "bonds_angstrom": {"N209": 1.014}}, {"atom": "H211", "bonds_angstrom": {"N209": 1.014}}, {"atom": "H212", "bonds_angstrom": {"N209": 1.011}}, {"atom": "Si131", "bonds_angstrom": {"O204": 1.592, "O196": 1.626, "O190": 1.626, "O191": 1.63}, "bond_angles_degrees": [107.0, 108.0, 108.0, 108.6, 112.3, 112.8]}, {"atom": "O190", "bonds_angstrom": {"Si131": 1.626, "Si99": 1.629}, "bond_angles_degrees": [145.4]}], "end": [{"atom": "N209", "bonds_angstrom": {"H210": 1.008, "H211": 1.01, "Si131": 1.704}, "bond_angles_degrees": [110.0, 117.0, 121.1]}, {"atom": "H210", "bonds_angstrom": {"N209": 1.008}}, {"atom": "H211", "bonds_angstrom": {"N209": 1.01}}, {"atom": "H212", "bonds_angstrom": {"O190": 1.006}}, {"atom": "Si131", "bonds_angstrom": {"O196": 1.618, "O191": 1.619, "O204": 1.621, "N209": 1.704}, "bond_angles_degrees": [101.4, 103.6, 105.3, 110.4, 117.6, 119.0]}, {"atom": "O190", "bonds_angstrom": {"H212": 1.006, "Si99": 1.611}, "bond_angles_degrees": [115.8]}]}, "near_atoms_in_HSE06_angstrom": {"start": {"H212": [0.87, 0.9, 1.63], "O190": [-0.43, -0.43, -0.33], "N209": [0.55, 1.85, 1.77], "H211": [1.22, 2.37, 2.32], "H210": [0.49, 2.32, 0.87], "Si131": [-1.83, 0.01, 0.36], "Si99": [0.27, -1.08, -1.65], "O196": [-2.43, 1.28, -0.46], "O208": [1.48, -2.05, -1.14], "O191": [-2.83, -1.28, 0.33], "H106": [1.53, 2.89, -1.0], "O183": [1.68, -0.31, 3.04], "O204": [-1.53, 0.52, 1.84], "O200": [3.31, -0.09, 1.05], "Si92": [1.27, 0.5, -3.07], "Si100": [2.46, 1.94, -1.68], "O166": [0.2, -2.52, 2.81], "O192": [-0.91, 3.58, 2.45], "Si104": [-3.04, 2.08, -1.74], "Si117": [3.2, 0.04, 2.66], "Si134": [-1.26, 1.95, 2.67], "Si126": [0.9, -1.49, 3.83], "O145": [-0.69, 1.59, 4.15], "O197": [-1.23, 4.56, 0.07], "Si125": [-4.4, -1.67, 0.58], "O206": [3.55, 1.58, 3.05], "O147": [-0.11, -0.86, 4.9], "Si138": [-1.59, 4.77, 1.63], "Si124": [0.23, -4.15, 2.98], "O201": [-4.6, -1.39, 2.18], "Si135": [4.2, 2.8, 2.19], "O172": [3.13, 4.02, 2.28]}, "top, those over 0.1 Å from the start": {"H212": [0.0, 0.0, 0.0], "O190": [-0.56, -0.67, -0.74], "N209": [-0.2, 0.69, 1.04], "H211": [0.27, 0.33, 1.86], "H210": [-0.06, 1.69, 1.0], "Si131": [-1.95, 0.3, 0.75], "Si99": [0.34, -1.26, -1.92], "O196": [-2.39, 1.39, -0.36], "O208": [1.56, -2.15, -1.27], "O191": [-2.76, -1.12, 0.61], "H106": [1.52, 2.76, -1.07], "O183": [1.57, -0.38, 3.0], "O204": [-2.47, 0.89, 2.2], "Si92": [1.36, 0.41, -3.19], "Si100": [2.48, 1.84, -1.74], "O166": [0.13, -2.67, 2.85], "O192": [-0.97, 3.17, 2.26], "Si134": [-1.76, 2.02, 3.12], "Si126": [0.84, -1.58, 3.81], "O145": [-0.7, 1.44, 4.18], "Si125": [-4.32, -1.64, 0.68], "O147": [-0.18, -0.98, 4.9], "Si138": [-1.53, 4.55, 1.62], "Si124": [0.32, -4.29, 3.03], "O201": [-4.69, -1.4, 2.25], "O172": [3.23, 4.04, 2.37]}, "end, those over 0.1 Å from the start": {"H212": [0.0, -0.05, -0.02], "O190": [0.32, 0.22, -0.94], "N209": [-0.69, -0.44, 1.24], "H211": [-0.6, -1.44, 1.37], "H210": [-0.08, 0.04, 1.88], "Si131": [-2.23, 0.17, 0.86], "Si99": [0.6, -0.98, -1.97], "O196": [-2.35, 1.23, -0.35], "O208": [1.62, -2.07, -1.27], "O191": [-3.03, -1.19, 0.5], "H106": [1.48, 2.84, -1.28], "O183": [1.51, -0.39, 3.01], "O204": [-2.65, 1.0, 2.19], "O200": [3.21, -0.13, 1.03], "Si92": [1.56, 0.48, -3.44], "Si100": [2.47, 1.87, -1.81], "O166": [0.1, -2.72, 2.88], "O192": [-0.99, 3.11, 2.22], "Si104": [-2.93, 2.01, -1.67], "Si117": [3.05, 0.0, 2.64], "Si134": [-1.81, 2.03, 3.11], "Si126": [0.81, -1.61, 3.83], "O145": [-0.75, 1.36, 4.1], "Si125": [-4.58, -1.7, 0.61], "O206": [3.45, 1.52, 3.05], "O147": [-0.21, -1.02, 4.92], "Si138": [-1.55, 4.51, 1.61], "Si124": [0.29, -4.34, 3.08], "O201": [-4.85, -1.44, 2.2], "Si135": [4.16, 2.72, 2.21], "O172": [3.21, 4.01, 2.41]}}, "other_routes_in_r²SCAN": ["Its top lies 0.06 eV over the given one's, and in it Si134–N209 also breaks, Si131–O190 doesn't change as named and Si99–N209 also forms."], "run_times": ["r²SCAN relaxation in our DFT code (208 atoms): 37 s on 16 vCPUs (AMD EPYC).", "r²SCAN single point with a search for lower states in our DFT code, 4 runs (208 to 212 atoms): 97 to 290 s each on 16 vCPUs (AMD EPYC, Intel Xeon).", "sketches of the reaction's routes from a model of springs: 3 s on 2 vCPUs (AMD EPYC).", "searches for saddles and their ends with a learned potential, and not DFT (212 atoms): 86 s on one shared H100.", "r²SCAN single point in our DFT code, 3 runs (212 atoms): 36 to 100 s each on 16 vCPUs (AMD EPYC, Intel Xeon).", "r²SCAN relaxation of a reaction's end in our DFT code, 6 runs (212 atoms): 71 to 226 s each on 16 vCPUs (AMD EPYC, Intel Xeon Platinum 8488C).", "r²SCAN elastic band in our DFT code, 2 runs (212 atoms): 1,610 to 2,361 s each on 16 vCPUs (AMD EPYC 9755).", "HSE06 relaxation in our DFT code (208 atoms): 221 s on 16 vCPUs (AMD EPYC).", "HSE06 single point with a search for lower states in our DFT code (208 atoms): 34 s on one H100.", "HSE06 relaxation of a reaction's end in our DFT code, 2 runs (212 atoms): 354 to 1,488 s each on 16 vCPUs (Intel Xeon).", "HSE06 elastic band in our DFT code (212 atoms): 2,283 s on 32 vCPUs (AMD EPYC).", "HSE06 single point with a search for lower states in our DFT code, 3 runs (212 atoms): 382 to 841 s each on 32 vCPUs (AMD EPYC, Intel Xeon).", "HISS single point with a search for lower states in our DFT code, 3 runs (212 atoms): 496 to 964 s each on 32 vCPUs (AMD EPYC, Intel Xeon).", "HISS single point with a search for lower states in our DFT code (208 atoms): 58 s on one H200.", "RPBE single point with a search for lower states in our DFT code, 4 runs (208 to 212 atoms): 51 to 97 s each on 16 vCPUs (AMD EPYC, Intel Xeon).", "r²SCAN+rVV10 single point with a search for lower states in our DFT code, 4 runs (208 to 212 atoms): 75 to 256 s each on 16 vCPUs (AMD EPYC, Intel Xeon).", "r²SCAN displacements of hydrogen in our DFT code, 3 runs (212 atoms): 93 to 457 s each on 16 vCPUs (AMD EPYC, Intel Xeon)."]}